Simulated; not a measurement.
{"formula": "Mg2Pt5Ga", "space_group": "Pbam", "property": "vacancy", "of": {"defect": "Mg vacancy", "charge": 0}, "method": {"name": "r²SCAN supercell, relaxed in a fixed cell", "program": "dft", "known_error": "In 25 pure metals the vacancy's energy was 0.3 eV from the measured one on average and up to 1.1 eV off; no alloy or metallic compound was checked, and of magnetic compounds only two oxides, whose O vacancies were 0.3 and 0.9 eV too high."}, "notes": ["It is in a supercell of 64 atoms that repeats every 9.7 Å.", "In the compound the chemical potential of Mg is at most its element's, and wherever it is lower, the vacancy costs less by as much.", "The values leave out spin–orbit coupling."], "structure": {"cell": {"a": 5.5, "b": 10.846, "c": 4.025}, "sites": [["Mg", "4g", 0.1959, 0.1385, 0], ["Pt", "2b", 0, 0, 0.5], ["Pt", "4g", 0.2043, 0.3908, 0], ["Pt", "4h", 0.0482, 0.7427, 0.5], ["Ga", "2d", 0, 0.5, 0.5]], "relaxed_in": "r²SCAN", "starting_structure": "a calculated one from the Alexandria database"}, "values": {"formation_energy_with_its_atom_put_in_its_element_eV": 3.21, "the_same_with_no_atom_moved_eV": 3.36, "element_as": "hcp Mg (space group P6_3/mmc)", "change_of_net_moment_muB": 0.0}, "ground_state": {"method": "r²SCAN", "program": "dft", "energy_above_hull_meV_per_atom": 0, "magnetic_order": "none"}, "notes_on_the_results": {"notes": ["Relaxing moves the nearest atoms: 10 Pt by 0.04 Å inwards on average; 2 Ga by 0.08 Å inwards.", "A learned potential (PET-OMat) gave DFT its first guess, and found no other low minimum by pushing the atoms around this vacancy."]}, "run_times": {"this_property": ["The learned potential PET-OMat, relaxations of a supercell with a vacancy (63 atoms, 1 defect position): 35 s on 16 vCPUs (AMD EPYC).", "r²SCAN relaxation in a fixed cell, 2 runs (16 k-points, 4 steps): 31 s (64 atoms) and 33 s (63 atoms) on 16 vCPUs (AMD EPYC).", "r²SCAN single point, 5 runs: from 17 s (16 atoms, 576 k-points) to 2.4 min (63 atoms, 144 k-points) on 16 vCPUs (AMD EPYC), summing to 4.5 min.", "r²SCAN single point (16 atoms, 64 k-points): 28 s on 4 vCPUs (Intel Xeon).", "Together these used 1.7 vCPU-hours.", "Its runs, timed or not, include those on the perfect crystal, but not any shared ones behind its element's energy."]}}